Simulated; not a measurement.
{"formula": "NdFeGe2", "space_group": "P-1", "property": "orbital make-up of the electronic states", "method": {"name": "r²SCAN, with Löwdin's projections of the states", "program": "our DFT code", "known_error": "In our tests on 61 crystals, our DFT code and VASP agreed within 0.05 eV on a centre and 1 point on a share nine times in ten, but another choice of orbitals often changes a share by 10 to 60% of itself, and typically moves a centre by 0.1 eV, or by 0.3 for an early metal's d and 0.7 for a metal's p."}, "notes": ["Our DFT code projects the states on free atoms' orbitals, made orthogonal by Löwdin's method, and our own script averages over energy, so counts and shares are approximate.", "A shell's centre is the mean energy of the middle 80% of its filled states, over all its element's atoms, and its marks are the means around their 10% and 90% points. Its count includes its share of the bonds, so a formally empty shell has one too.", "Energies are from the Fermi level, and states are counted down to −12 eV, or −17 for Nd 5d, Ge 4s and Ge 4p. A shell may have gaps between its marks, so its centre is a mean and needn't be a level. Weight in a distant band can pull a mark far out, and the centre too.", "Densities of states are of both spins, and are converged to about 5%, except beside narrow peaks and in dips. Those at the Fermi level are averaged over about 0.1 eV, so beside a steep edge they take in its tail.", "The rest of the states lies in shells that aren't named, such as most elements' outer s, or in no orbital, as between the atoms. Most metals' empty p shells aren't projected on, so their neighbours' counts and shares take in part of that weight.", "The d shell of Nd is wide enough to take in part of the neighbours' states, so its weight in the filled states and at the Fermi level can be too high.", "The remaining notes are on the crystal's structure and ground state.", "Nd is calculated as trivalent, with its 4f electrons held in the core, so their moment and levels are left out. Its PAW file is pslibrary's, regenerated with an added f projector that was set by agreement with VASP.", "r²SCAN puts the magnetic metals Cr, Fe and Co too low in energy beside many of their compounds, so one that has been made can seem unstable, most of all where that element is among its competing phases.", "r²SCAN can give a metal moments that are too large, or that the real one lacks, and can choose the wrong order."], "caution": "The crystal's structure or ground state is in some doubt; see the notes after the results.", "values": {"filled_shells": {"Nd 5d": {"electrons_per_atom": 2.3, "centre_eV": -2.57, "lower_mark_eV": -8.1, "upper_mark_eV": -0.5}, "Fe 3d": {"electrons_per_atom": 6.9, "centre_eV": -2.35, "lower_mark_eV": -4.1, "upper_mark_eV": -0.6}, "Ge 4s": {"electrons_per_atom": 1.4, "centre_eV": -9.02, "lower_mark_eV": -10.9, "upper_mark_eV": -4.8}, "Ge 4p": {"electrons_per_atom": 2.9, "centre_eV": -3.21, "lower_mark_eV": -6.7, "upper_mark_eV": -1.1}}, "states_at_the_fermi_level_per_eV_per_atom": 0.41, "mean_states_per_eV_per_atom_in_ranges_from_the_fermi_level": {"−1.5 to 0 eV": 0.63, "−0.3 to 0 eV": 0.42, "0 to 0.3 eV": 0.47, "0 to 1.5 eV": 0.52}, "shares_at_the_fermi_level_percent": {"Fe 3d": 45, "Nd 5d": 25, "Ge 4p": 21, "Ge 4s": 4, "the rest": 6}, "states_at_the_fermi_level_per_eV_per_atom_of_its_element": {"Nd 5d": 0.41, "Fe 3d": 0.73, "Ge 4s": 0.032, "Ge 4p": 0.17}}, "structure": {"cell": {"a": 4.273, "b": 4.418, "c": 8.465, "alpha": 104.19, "beta": 90.04, "gamma": 90.24}, "sites": [["Nd", "2i", 0.2471, 0.1197, 0.2103], ["Fe", "2i", 0.2321, 0.3699, 0.622], ["Ge", "2i", 0.248, 0.445, 0.9075], ["Ge", "2i", 0.2633, 0.7961, 0.5]], "relaxed_in": "r²SCAN", "starting_structure": "a calculated one from the Materials Project"}, "ground_state": {"method": "r²SCAN", "program": "our DFT code", "energy_above_hull_meV_per_atom": 52, "magnetic_order_without_4f_moments": "antiferromagnetic"}, "notes_on_the_results": {"notes": ["Within 1.5 eV of the Fermi level the density of states, per eV and atom and averaged over about 0.1 eV, is highest (1.00) at the lower end of that range. Within 1.5 eV of the Fermi level it is lowest (0.39) at +0.55 eV.", "The remaining notes are on the crystal's structure and ground state.", "The crystal's relaxation began in space group Cmcm with 8 atoms in the primitive cell, and didn't keep that symmetry.", "Against the structure on which the magnetic orders were first compared, the lowest one's relaxation strains the crystal by up to 2.0% and shifts atoms by up to 0.27 Å."]}, "run_times": {"this_property": ["Our DFT code, r²SCAN single point with density of states (16 atoms, 180 k-points, 968-point k-mesh for the density of states, spin-polarised): 4.5 min on 16 vCPUs (AMD EPYC)."]}}